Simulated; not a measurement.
{"formula": "YNi2GeP", "space_group": "I4mm", "property": "band gap", "method": {"name": "HSE06, without phonons or spin–orbit coupling", "program": "dft", "known_error": "In our tests HSE06 closed several narrow gaps, of up to 0.3 eV, and an optical one of 0.75 eV. A zero can also be false where the real crystal has a lower symmetry."}, "values": {"band_gap_eV": 0.0}, "structure": {"cell": {"a": 3.931, "c": 9.623}, "sites": [["Y", "2a", 0, 0, 0], ["Ni", "4b", 0, 0.5, 0.2409], ["Ge", "2a", 0, 0, 0.3738], ["P", "2a", 0, 0, 0.6272]], "relaxed_in": "r²SCAN", "starting_structure": "a calculated one from the Open Quantum Materials Database"}, "ground_state": {"method": "r²SCAN", "program": "dft", "energy_above_hull_meV_per_atom": 4, "band_gap_eV": 0.0, "magnetic_order": "none"}, "run_times": {"this_property": ["HSE06 single point with band energies (5 atoms, 243 k-points, bands at 9 k-points): 1.8 min on 16 vCPUs (AMD EPYC)."]}}